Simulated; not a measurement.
{"formula": "Mn2PaF11", "space_group": "C2/c", "property": "orbital make-up of the electronic states", "method": {"name": "r²SCAN+U (U = 1.7 eV on Mn), with Löwdin's projections of the states", "program": "our DFT code", "known_error": "In our tests on eleven compounds of Cr to Ni, VASP's U, which acts on other orbitals than our DFT code's, gave the d states 1 to 9 points more of the valence edge, in one made the lowest empty state another band's, and moved the d states' centre up by up to 0.4 eV and the anion's p down by up to 0.6 in the five where those were compared, while another choice of orbitals often changes a share by 10 to 60% of itself."}, "notes": ["Our DFT code projects the states on free atoms' orbitals, made orthogonal by Löwdin's method, and our own script averages over energy, so counts and shares are approximate.", "A shell's centre is the mean energy of the middle 80% of its filled states, over all its element's atoms, and its marks are the means around their 10% and 90% points. Its count includes its share of the bonds, so a formally empty shell has one too.", "What a shell has below the lowest energy that is counted, as in the 2s bands of N, O and F, is left out, so its count can be short.", "Energies are from the valence-band top, and states are counted down to −12 eV. A shell may have gaps between its marks, so its centre is a mean and needn't be a level. Weight in a distant band can pull a mark far out, and the centre too.", "The U lowers the filled states of the shell that it acts on and raises the empty ones, so these figures depend on its size.", "In reality the 5f states of Pa are much changed by spin–orbit coupling and by correlation, which are left out, so their figures are only a rough guide.", "The shares of the highest filled and the lowest empty state are means over any states that are degenerate with them. Those within 0.3 eV can differ, since a flatter band nearby can outweigh that state.", "The rest of the states lies in shells that aren't named, such as most elements' outer s, or in no orbital, as between the atoms. Most metals' empty p shells aren't projected on, so their neighbours' counts and shares take in part of that weight.", "The d shell of Pa is wide enough to take in part of the neighbours' states, so its weight in the filled states can be too high.", "The remaining notes are on the crystal's structure and ground state.", "Few compounds of Pa have been made, so a missing competing phase is likelier than usual.", "In our tests on five chlorides and bromides, the gap in r²SCAN with a U was up to 1.5 eV too narrow. We have tested no fluoride, whose gap may be several eV too narrow.", "r²SCAN+U can choose the wrong magnetic order, or give one to a crystal that really has none."], "caution": "The crystal's structure or ground state is in some doubt; see the notes after the results.", "values": {"filled_shells": {"Mn 3d": {"electrons_per_atom": 4.7, "centre_eV": -3.12, "lower_mark_eV": -5.4, "upper_mark_eV": -0.5}, "Pa 6d": {"electrons_per_atom": 1.2, "centre_eV": -4.53, "lower_mark_eV": -5.6, "upper_mark_eV": -2.9}, "Pa 5f": {"electrons_per_atom": 1.3, "centre_eV": -3.45, "lower_mark_eV": -4.8, "upper_mark_eV": -1.5}, "F 2p": {"electrons_per_atom": 5.5, "centre_eV": -3.2, "lower_mark_eV": -5.2, "upper_mark_eV": -1.6}}, "shares_within_0.3_eV_of_the_valence_band_top_percent": {"Mn 3d": 54, "F 2p": 36, "Pa 5f": 4, "Pa 6d": 1, "the rest": 4}, "shares_within_0.3_eV_of_the_conduction_band_bottom_percent": {"Mn 3d": 54, "F 2p": 26, "Pa 5f": 14, "Pa 6d": 1, "the rest": 6}, "shares_of_the_highest_filled_state_percent": {"Mn 3d": 50, "F 2p": 39, "Pa 5f": 6, "the rest": 4}, "shares_of_the_lowest_empty_state_percent": {"Mn 3d": 53, "F 2p": 23, "Pa 5f": 17, "the rest": 6}}, "structure": {"cell": {"a": 13.517, "b": 8.5, "c": 8.535, "beta": 127.93}, "sites": [["Mn", "8f", 0.2487, 0.0922, 0.1569], ["Pa", "4e", 0, 0.253, 0.25], ["F", "4c", 0.25, 0.25, 0], ["F", "8f", 0.1106, 0.308, 0.5653], ["F", "8f", 0.1127, 0.0459, 0.4139], ["F", "8f", 0.117, 0.1997, 0.1516], ["F", "8f", 0.1159, 0.4669, 0.3101], ["F", "8f", 0.2442, 0.0515, 0.7946]], "relaxed_in": "r²SCAN+U (U = 1.7 eV on Mn)", "starting_structure": "a calculated one from the Alexandria database"}, "ground_state": {"method": "r²SCAN+U", "program": "our DFT code", "energy_above_hull_meV_per_atom": 76, "magnetic_order": "antiferromagnetic"}, "notes_on_the_results": {"notes": ["The remaining notes are on the crystal's structure and ground state.", "The electrons with a U may settle in several states, and this is the lowest that a search found in this cell."]}, "run_times": {"this_property": ["Our DFT code, r²SCAN+U single point with density of states (28 atoms, 4×4×4 k-mesh, 9×9×9 k-mesh for the density of states, spin-polarised): 11 min on 16 vCPUs (Intel Xeon)."]}}